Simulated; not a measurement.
{"formula": "Ba4WN4Cl2", "space_group": "P2_1/m", "property": "surface energy and band edges", "of": {"face": "(1 0 1)", "termination": "Cl (out of BaCl), with half a plane of Ba at 1.09 Å, Ba (out of BaCl) at 2.16 Å and BaN2Cl at 2.67 Å beneath it as cut"}, "method": {"name": "r²SCAN+rVV10 on a slab, with HSE06 for the band edges that are marked so", "program": "dft", "known_error": "In our tests on ten faces, ionisation energies were on average 0.4 eV off in HSE06 and 0.8 in r²SCAN, and up to 1.1 and 1.7 too low (MgO), and seven faces' affinities 0.3 and 0.4 eV off on average, and up to 0.9 and 1.2; the surface energy is untested."}, "notes": ["The band edges are the crystal's own, and leave out the face's states in the gap.", "The cut isn't flat, but goes round some atoms.", "The slab is bare and stoichiometric. A learned potential (PET-OMat) chose its cut and starting positions, from which r²SCAN+rVV10 relaxed it, with its middle held. A reconstruction may have been missed.", "The values leave out spin–orbit coupling.", "The remaining notes are on the crystal's structure and ground state.", "The gap in r²SCAN+rVV10 is typically 20 to 30% too narrow, by our tests."], "caution": "Some of these results are doubtful; see the notes after them.", "structure": {"cell": {"a": 8.435, "b": 6.151, "c": 10.679, "beta": 100.16}, "sites": [["Ba", "2e", -0.0021, 0.25, 0.3682], ["Ba", "2e", 0.2891, 0.25, 0.7105], ["Ba", "2e", 0.4411, 0.25, 0.3798], ["Ba", "2e", 0.8126, 0.25, 0.913], ["W", "2e", 0.7759, 0.25, 0.6007], ["N", "2e", 0.6109, 0.25, 0.6966], ["N", "2e", 0.9674, 0.25, 0.7171], ["N", "4f", 0.2398, 0.5026, 0.5028], ["Cl", "2e", 0.1614, 0.25, 0.1026], ["Cl", "2e", 0.6584, 0.25, 0.1613]], "relaxed_in": "r²SCAN+rVV10", "starting_structure": "a calculated one from the Materials Project", "slab": {"atoms": 66, "thickness_A": 18.1, "surface_cell": {"a": 6.15, "b": 14.73, "gamma": 90.0}}}, "values": {"surface_energy_J_per_m2": 0.58, "ionisation_energy_eV": 3.55, "electron_affinity_eV": 0.91, "ionisation_energy_hse06_eV": 3.94, "electron_affinity_hse06_eV": 0.63, "gap_at_face_eV": 2.11, "empty_surface_states_below_conduction_bottom_eV": 0.54, "tensile_surface_stress_averaged_over_directions_N_per_m": 0.5, "outer_atoms_move_out_from_slab_middle_A": {"Cl": -0.17}}, "ground_state": {"method": "r²SCAN+rVV10", "program": "dft", "energy_above_hull_meV_per_atom": 0, "magnetic_order": "none"}, "notes_on_the_results": {"notes": ["The lowest of the face's empty states lies only 1.45 eV under the vacuum level, and so may reach well outside the face.", "The cut breaks 6.6 Ba–Cl (3.15 to 3.26 Å) and 6.6 Ba–N (2.74 to 3.15 Å) bonds per nm², besides 2.2 Ba–N (3.43 Å) contacts, for the two new faces together.", "Another cut of this face, which the learned potential puts about as low or lower, wasn't calculated to the end or failed a check."]}, "run_times": {"this_property": ["The learned potential PET-OMat, first guess at the structure, which DFT may not use (22 atoms): 9 s on 4 vCPUs (AMD EPYC).", "The learned potential PET-OMat, screening and relaxations of candidate slabs, 3 runs (at most 128 atoms): from 98 s (1 face) to 10 min (14 faces) on 16 vCPUs (AMD EPYC), summing to 14 min.", "r²SCAN+rVV10 relaxation in a fixed cell, 9 runs (6 k-points, cell with vacuum): from 21 s (22 atoms, 6 steps) to 50 s (44 atoms, 7 steps) on 16 vCPUs, summing to 5.7 min.", "r²SCAN+rVV10 single point, 13 runs: from 10 s (22 atoms, 12 k-points, cell with vacuum) to 48 s (66 atoms, 8 k-points, cell with vacuum) on 16 vCPUs, summing to 4.8 min.", "r²SCAN+rVV10 single point, 3 runs: from 18 s (22 atoms, 4 k-points, cell with vacuum) to 45 s (44 atoms, 2 k-points, cell with vacuum) on 4 vCPUs, summing to 82 s.", "r²SCAN+rVV10 single point with band energies, 4 runs (cell with vacuum): from 40 s (44 atoms, 12 k-points, bands at 16 k-points) to 86 s (66 atoms, 8 k-points, bands at 14 k-points) on 16 vCPUs (AMD EPYC), summing to 4.4 min.", "r²SCAN+rVV10 single point with band energies, 2 runs (22 atoms, 18 k-points, bands at 1 k-point): 18 to 19 s each on 4 vCPUs (AMD EPYC).", "HSE06 single point with band energies (22 atoms, 18 k-points, bands at 1 k-point): 18 s on 16 vCPUs (AMD EPYC).", "HSE06 single point, 4 runs (cell with vacuum): from 34 s (22 atoms, 4 k-points) to 68 s (44 atoms, 4 k-points) on 16 vCPUs (AMD EPYC), summing to 3.3 min.", "Together these used 8.9 vCPU-hours.", "These runs were for 5 cuts of its faces together."]}}